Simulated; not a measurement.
{"formula": "Ca2Pt3Ge5", "space_group": "Ibam", "property": "Bader charges", "method": {"name": "r²SCAN, with Bader's analysis of the density", "program": "our DFT code", "known_error": "In our tests on over 100 crystals, our DFT code's and VASP's mean charges of an element differed by 0.01 e in the median, and by about 0.3 e at most, in perchlorates, where our DFT code's match a calculation with all the electrons."}, "notes": ["Sites are numbered by element in the order of the structure's list, and are given only where an element's atoms differ by 0.05 e or more.", "A Bader charge is not an oxidation state: in a salt it's usually smaller, and in an alloy it also counts how the atoms share the space.", "Our own script averages the atoms' charges, and gives any maximum of the density on a bond between two like atoms of a non-metal or metalloid to those atoms.", "Electrons between the atoms, as in an electride, count as an atom's unless the density has a maximum there.", "The values leave out spin–orbit coupling."], "values": {"mean_charges_e": {"Ca": 1.43, "Pt": -1.15, "Ge": 0.11}, "charges_of_unlike_sites_e": {"Pt1": -0.9, "Pt2": -1.27, "Ge1": 0.29, "Ge2": 0.13, "Ge3": 0.01}, "mean_basin_volumes_Å3": {"Ca": 13.7, "Pt": 24.2, "Ge": 17.8}}, "structure": {"cell": {"a": 10.345, "b": 11.84, "c": 6.177}, "sites": [["Ca", "8j", 0.2305, 0.3675, 0], ["Pt", "4a", 0, 0, 0.25], ["Pt", "8j", 0.1121, 0.6383, 0], ["Ge", "4b", 0.5, 0, 0.25], ["Ge", "8g", 0, 0.2275, 0.25], ["Ge", "8j", 0.1561, 0.1034, 0]], "relaxed_in": "r²SCAN", "starting_structure": "a calculated one from the Open Quantum Materials Database"}, "ground_state": {"method": "r²SCAN", "program": "our DFT code", "energy_above_hull_meV_per_atom": 3, "magnetic_order": "none"}, "run_times": {"this_property": ["Our DFT code, r²SCAN single point with Bader charges (20 atoms, 256 k-points): 17 s on 16 vCPUs (AMD EPYC)."]}}